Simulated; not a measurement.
{"formula": "Ag3TeSe", "space_group": "R32", "property": "relaxed structure and formation energy", "method": {"name": "r²SCAN", "program": "dft", "known_error": "On compounds other than oxides and halides in our tests, it missed measured formation enthalpies by 0.06 eV per atom and volumes by 1.6% on average. Its competing phases and elements may have used any of our builds. Put on one zero, their energies agreed within 0.13 meV per atom in nine of ten, but about one magnetic run in fifty ended in another state."}, "notes": ["A learned potential took the relaxation's first steps, and DFT finished it. No distortion of lower symmetry was looked for, except any that an order of spins or orbitals brings, so the crystal may be unstable against one.", "The values with spin–orbit coupling rest on a further run, with no atom moved. All the others leave it out.", "The hull is built from a list of measured and predicted phases of these elements, in the same method. Most of those were relaxed by a learned potential and then loosely by DFT, which in a few left the potential's cell as it was.", "In our tests the cohesive energies of 22 transition metals missed by 0.4 eV per atom on average, and a compound carries its elements' errors in proportion.", "The formation energy is relative to fcc Ag, trigonal Te and trigonal Se.", "Our list of phases has no other structure of this formula, so none was compared.", "r²SCAN puts Cu's and Ag's filled d levels too high, so such a compound's gap is typically 0.6 to 1.1 eV too narrow, and can close."], "caution": "Some of these results are doubtful; see the notes after them.", "values": {"formation_energy_eV_per_atom": -0.071, "energy_above_hull_meV_per_atom": 40, "cohesive_energy_eV_per_atom": 2.75, "band_gap_eV": 0.0, "states_at_fermi_level_per_eV_per_atom": 0.18, "unenhanced_sommerfeld_coefficient_mJ_per_K2_per_mol_of_atoms": 0.43, "density_g_per_cm3": 7.46, "volume_Å3_per_atom": 23.61, "magnetic_order": "none", "formation_energy_with_spin_orbit_eV_per_atom": -0.069, "band_gap_with_spin_orbit_eV": 0.0, "states_at_fermi_level_with_spin_orbit_per_eV_per_atom": 0.17, "dimensions_of_bonding": 3, "is_polar": false, "nearest_neighbours_Å": {"Ag–Se": 2.72, "Ag–Te": 2.91}, "neighbours": {"Ag": "2 Se at 2.72 and 2.74 Å, 4 Ag (1 at 2.82, 1 at 2.89 and 2 at 3.06 Å) and 2 Te at 2.91 Å [AgSe₂Te₂ tetrahedron, angles 98 to 129°]", "Te": "6 Ag at 2.91 Å and 1 Te at 3.14 Å", "Se": "6 Ag (3 at 2.72 and 3 at 2.74 Å)"}, "lowest_mixture_of_other_formulas": [{"formula": "Ag2Se", "space_group": "P2_12_12_1", "share_of_atoms": 0.6, "formation_energy_eV_per_atom": -0.132, "structure_is_from": "the Materials Project"}, {"formula": "Ag2Te", "space_group": "P2_1/c", "share_of_atoms": 0.3, "formation_energy_eV_per_atom": -0.103, "structure_is_from": "our own calculations"}, {"formula": "Te", "share_of_atoms": 0.1}], "energy_above_that_mixture_meV_per_atom": 40}, "structure": {"cell": {"a": 7.205, "c": 15.754}, "sites": [["Ag", "18f", 0.0256, 0.2572, 0.2467], ["Te", "6c", 0, 0, 0.0998], ["Se", "6c", 0, 0, 0.3782]], "relaxed_in": "r²SCAN", "before_relaxation": {"source": "a calculated one from the Alexandria database", "space_group": "R32", "cell": {"a": 7.251, "c": 15.952}, "sites": [["Ag", "18f", 0.0223, 0.2566, 0.2473], ["Te", "6c", 0, 0, 0.101], ["Se", "6c", 0, 0, 0.3783]]}}, "notes_on_the_results": {"notes": ["The states at the Fermi level are averaged over about 0.1 eV. Its bands overlap so little that this average may be what gives it most of them, so they and the Sommerfeld coefficient are only rough.", "Through its 2 Te and 2 Se, Ag shares edges with 4 Ag, and corners with 12 Ag (Ag–Te/Se–Ag 103 to 125°).", "No lower state came from starting with parallel or opposed spins.", "It has no gap, as the valence and conduction bands overlap, by at least 0.03 eV.", "With spin–orbit coupling it has no gap, as the valence and conduction bands overlap by at least 0.08 eV. Without it there is none, as they overlap by at least 0.03 eV. The two overlaps come from different k-points, so a change in them needn't all be the coupling's."]}, "run_times": {"relaxation_and_ground_state": ["The learned potential PET-MAD, first guess at the structure, which DFT may not use (10 atoms): 10 s on 4 vCPUs (Intel Xeon).", "r²SCAN single point, 8 runs (10 atoms): from 15 s (175 k-points, light settings) to 34 s (175 k-points, spin-polarised, light settings) on 4 vCPUs (AMD EPYC), summing to 3.1 min.", "r²SCAN single point, 4 runs (spin-polarised, light settings): from 12 s (10 atoms, 175 k-points) to 38 s (20 atoms, 108 k-points) on 16 vCPUs (AMD EPYC), summing to 95 s.", "r²SCAN relaxation, 2 runs (10 atoms): 13 s (175 k-points, 5 steps) and 20 s (196 k-points, 8 steps) on 16 vCPUs (AMD EPYC).", "r²SCAN single point with band energies, 2 runs (10 atoms, 6×6×6 k-mesh): 14 s (bands at 116 k-points) and 30 s (bands at 363 k-points) on 16 vCPUs (AMD EPYC).", "r²SCAN single point with band energies (10 atoms, 6×6×6 k-mesh, bands at 25 k-points): 28 s on 4 vCPUs (AMD EPYC).", "r²SCAN single point with density of states (10 atoms, 80 k-points, 640-point k-mesh for the density of states): 38 s on 4 vCPUs (AMD EPYC).", "r²SCAN+SOC single point with density of states (10 atoms, 80 k-points, 640-point k-mesh for the density of states): 38 s on 16 vCPUs (AMD EPYC).", "r²SCAN+SOC single point with band energies (10 atoms, 80 k-points, bands at 12 k-points): 18 s on 16 vCPUs (AMD EPYC).", "Together these used 78 vCPU-minutes."]}}